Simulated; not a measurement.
{"formula": "Cu3VS4", "space_group": "P-43m", "property": "formation and cohesive energy", "units": {"formation energy": "eV per atom", "cohesive energy": "eV per atom"}, "notes": ["The measured volume is a single paper's, mostly at room temperature, and other papers' can differ from it by 1 or 2%.", "These energies are for 0 K, without zero-point motion, and without spin–orbit coupling unless their method names it.", "The starting structure is a measured one from the Crystallography Open Database, with 8 atoms in the primitive cell.", "A method without structure_from relaxed the crystal itself. Its time sums all of its runs on this crystal, with any search of magnetic orders. A method with structure_from starts from that ground state, whose runs its time leaves out, and so does one with relaxed_again_from, which then relaxes the crystal by its own method. Runs on elements and free atoms, which many crystals share, are mostly left out too. Machines differ, so like runs' times can differ severalfold. K-points are counted before symmetry."], "calculated": {"the local density approximation": [{"method": "LDA", "program": "our DFT code", "notes": ["Its PAW files were made for PBE, and in tests two programs' LDA formation energies typically differed by 0.01 eV per atom, and by 0.02 in oxides."], "values": {"formation energy": -0.643}, "volume_above_measured_percent": -8.0, "vCPU_hours": 0.024, "longest_run": "Our DFT code, LDA relaxation (8 atoms, 54 k-points, 5 steps): 6 s on 4 vCPUs (AMD EPYC)"}], "GGAs": [{"method": "BLYP", "program": "our DFT code", "values": {"formation energy": -0.671}, "volume_above_measured_percent": 10.6, "vCPU_hours": 0.036, "longest_run": "Our DFT code, BLYP relaxation (8 atoms, 54 k-points, 6 steps): 9 s on 4 vCPUs (AMD EPYC)"}, {"method": "PBE", "program": "VASP 6.6.1", "values": {"formation energy": -0.616}, "volume_above_measured_percent": 2.5}, {"method": "PBE", "program": "our DFT code", "values": {"formation energy": -0.618}, "volume_above_measured_percent": 2.3, "vCPU_hours": 0.027, "longest_run": "Our DFT code, PBE relaxation (8 atoms, 54 k-points, 5 steps): 7 s on 4 vCPUs (AMD EPYC)"}, {"method": "PBEsol", "program": "our DFT code", "values": {"formation energy": -0.627}, "volume_above_measured_percent": -4.1, "vCPU_hours": 0.031, "longest_run": "Our DFT code, PBEsol relaxation (8 atoms, 54 k-points, 4 steps): 10 s on 4 vCPUs (Intel Xeon)"}, {"method": "PBEsol", "program": "VASP 6.6.1", "values": {"formation energy": -0.625}, "volume_above_measured_percent": -3.8}, {"method": "revPBE", "program": "our DFT code", "values": {"formation energy": -0.585}, "volume_above_measured_percent": 6.3, "vCPU_hours": 0.033, "longest_run": "Our DFT code, revPBE relaxation (8 atoms, 54 k-points, 7 steps): 9 s on 4 vCPUs (AMD EPYC)"}, {"method": "RPBE", "program": "our DFT code", "values": {"formation energy": -0.586}, "volume_above_measured_percent": 7.7, "vCPU_hours": 0.041, "longest_run": "Our DFT code, RPBE relaxation (8 atoms, 54 k-points, 7 steps): 10 s on 4 vCPUs (AMD EPYC)"}], "GGAs with dispersion forces": [{"method": "BEEF-vdW", "program": "VASP 6.6.1", "values": {"formation energy": -0.598}, "volume_above_measured_percent": 4.5}, {"method": "optB86b-vdW", "program": "VASP 6.6.1", "values": {"formation energy": -0.62}, "volume_above_measured_percent": -1.8}, {"method": "optB88-vdW", "program": "VASP 6.6.1", "values": {"formation energy": -0.647}, "volume_above_measured_percent": 0.6}, {"method": "PBE+D3", "program": "our DFT code", "values": {"formation energy": -0.547}, "volume_above_measured_percent": -4.4, "vCPU_hours": 0.027, "longest_run": "Our DFT code, PBE+D3 relaxation (8 atoms, 54 k-points, 5 steps): 6 s on 4 vCPUs (AMD EPYC)"}, {"method": "rev-vdW-DF2", "program": "VASP 6.6.1", "values": {"formation energy": -0.626}, "volume_above_measured_percent": -1.3}, {"method": "revPBE+D3", "program": "our DFT code", "values": {"formation energy": -0.47}, "volume_above_measured_percent": -7.7, "vCPU_hours": 0.031, "longest_run": "Our DFT code, revPBE+D3 relaxation (8 atoms, 54 k-points, 5 steps): 7 s on 4 vCPUs (AMD EPYC)"}, {"method": "rVV10", "program": "VASP 6.6.1", "values": {"formation energy": -0.598}, "volume_above_measured_percent": 1.5}, {"method": "vdW-DF-cx", "program": "VASP 6.6.1", "values": {"formation energy": -0.609}, "volume_above_measured_percent": -3.3}, {"method": "vdW-DF2", "program": "VASP 6.6.1", "values": {"formation energy": -0.664}, "volume_above_measured_percent": 11.0}, {"method": "vdW-DF3-opt2", "program": "VASP 6.6.1", "values": {"formation energy": -0.628}, "volume_above_measured_percent": -2.0}], "meta-GGAs": [{"method": "LAK", "program": "VASP 6.6.1", "values": {"formation energy": -0.751}, "volume_above_measured_percent": 4.4, "notes_on_the_results": {"notes": ["Its formation energy is from fcc Cu (space group Fm-3m), bcc V (space group Im-3m, antiferromagnetic in LAK, unlike the real metal) and orthorhombic S₈ (space group Fddd)."]}}, {"method": "MS2", "program": "VASP 6.6.1", "values": {"formation energy": -0.565}, "volume_above_measured_percent": -1.3}, {"method": "OFR2", "program": "VASP 6.6.1", "notes": ["In our tests this functional took one or more elements, which it isn't run on, to energies that seem too low by over 0.1 eV per atom. A compound could do the same."], "values": {"formation energy": -0.656}, "volume_above_measured_percent": -3.2}, {"method": "revTPSS", "program": "VASP 6.6.1", "notes": ["In our tests this functional took one or more elements, which it isn't run on, to energies that seem too low by over 0.1 eV per atom. A compound could do the same."], "values": {"formation energy": -0.509}, "volume_above_measured_percent": -2.0}, {"method": "r²SCAN", "program": "our DFT code", "values": {"formation energy": -0.718, "cohesive energy": 4.24}, "volume_above_measured_percent": -0.8, "vCPU_hours": 0.053, "longest_run": "Our DFT code, r²SCAN single point with band energies (8 atoms, 54 k-points, bands at 36 k-points): 14 s on 4 vCPUs (Intel Xeon)"}, {"method": "r²SCAN", "program": "VASP 6.6.1", "values": {"formation energy": -0.725, "cohesive energy": 4.23}, "volume_above_measured_percent": -0.8}, {"method": "r²SCAN", "program": "ABINIT 10.8.3", "values": {"formation energy": -0.715}, "volume_above_measured_percent": -0.3}, {"method": "r²SCAN+D3", "program": "our DFT code", "values": {"formation energy": -0.678}, "volume_above_measured_percent": -3.6, "vCPU_hours": 0.05, "longest_run": "Our DFT code, r²SCAN+D3 single point with band energies (8 atoms, 54 k-points, bands at 36 k-points): 12 s on 4 vCPUs (Intel Xeon)"}, {"method": "r²SCAN+D4", "program": "our DFT code", "values": {"formation energy": -0.704}, "volume_above_measured_percent": -2.7, "vCPU_hours": 0.042, "longest_run": "Our DFT code, r²SCAN+D4 single point (8 atoms, 54 k-points, spin-polarised): 9 s on 4 vCPUs (AMD EPYC)"}, {"method": "r²SCAN+rVV10", "program": "our DFT code", "values": {"formation energy": -0.698, "cohesive energy": 4.4}, "volume_above_measured_percent": -3.0, "vCPU_hours": 0.059, "longest_run": "Our DFT code, r²SCAN+rVV10 relaxation (8 atoms, 54 k-points, 4 steps): 15 s on 4 vCPUs (AMD EPYC)"}, {"method": "r²SCAN-L", "program": "VASP 6.6.1", "notes": ["In our tests this functional took one or more elements, which it isn't run on, to energies that seem too low by over 0.1 eV per atom. A compound could do the same."], "values": {"formation energy": -0.681}, "volume_above_measured_percent": 0.2}, {"method": "SCAN", "program": "VASP 6.6.1", "values": {"formation energy": -0.711}, "volume_above_measured_percent": -1.9, "notes_on_the_results": {"notes": ["Its formation energy is from fcc Cu (space group Fm-3m), bcc V (space group Im-3m, ferromagnetic in SCAN, unlike the real metal) and orthorhombic S₈ (space group Fddd)."]}}], "hybrid functionals": [{"method": "B3LYP", "program": "our DFT code", "values": {}, "volume_above_measured_percent": 10.1, "vCPU_hours": 0.66, "longest_run": "Our DFT code, B3LYP relaxation (8 atoms, 32 k-points, 5 steps): 91 s on 16 vCPUs (AMD EPYC)"}, {"method": "HSE06", "program": "our DFT code", "values": {"formation energy": -0.72}, "volume_above_measured_percent": 3.8, "vCPU_hours": 0.53, "longest_run": "Our DFT code, HSE06 relaxation (8 atoms, 32 k-points, 6 steps): 56 s on 16 vCPUs (AMD EPYC)", "notes_on_the_results": {"notes": ["Its formation energy is from fcc Cu (space group Fm-3m), bcc V (space group Im-3m, ferromagnetic in the lowest state that our search found in HSE06, unlike the real metal; the moments lower it by about 35 meV per atom) and orthorhombic S₈ (space group Fddd)."]}}, {"method": "HSE06+D3", "program": "our DFT code", "values": {"formation energy": -0.604}, "volume_above_measured_percent": -4.1, "vCPU_hours": 0.34, "longest_run": "Our DFT code, HSE06+D3 relaxation (8 atoms, 32 k-points, 4 steps): 30 s on 16 vCPUs (AMD EPYC)", "notes_on_the_results": {"notes": ["Its formation energy is from fcc Cu (space group Fm-3m), bcc V (space group Im-3m, ferromagnetic in the lowest state that our search found in HSE06+D3, unlike the real metal; the moments lower it by about 35 meV per atom) and orthorhombic S₈ (space group Fddd)."]}}, {"method": "HSEsol", "program": "our DFT code", "values": {"formation energy": -0.729}, "volume_above_measured_percent": -1.0, "vCPU_hours": 0.45, "longest_run": "Our DFT code, HSEsol single point with band energies (8 atoms, 5×5×5 k-mesh, bands at 4 k-points): 60 s on 16 vCPUs (AMD EPYC)", "notes_on_the_results": {"notes": ["Its formation energy is from fcc Cu (space group Fm-3m), bcc V (space group Im-3m, ferromagnetic in the lowest state that our search found in HSEsol, unlike the real metal) and orthorhombic S₈ (space group Fddd)."]}}, {"method": "PBE0", "program": "our DFT code", "values": {}, "volume_above_measured_percent": 3.4, "vCPU_hours": 0.4, "longest_run": "Our DFT code, PBE0 relaxation (8 atoms, 32 k-points, 5 steps): 41 s on 16 vCPUs (AMD EPYC)"}, {"method": "r²SCAN0", "program": "our DFT code", "values": {}, "volume_above_measured_percent": 1.7, "vCPU_hours": 0.57, "longest_run": "Our DFT code, r²SCAN0 single point with band energies (8 atoms, 5×5×5 k-mesh, bands at 3 k-points): 65 s on 16 vCPUs (AMD EPYC)"}, {"method": "r²SCANh", "program": "our DFT code", "values": {}, "volume_above_measured_percent": 0.0, "vCPU_hours": 0.35, "longest_run": "Our DFT code, r²SCANh single point with band energies (8 atoms, 5×5×5 k-mesh, bands at 4 k-points): 39 s on 16 vCPUs (AMD EPYC)"}]}, "without_a_value": [{"methods": ["AM05 in VASP"], "why": "It ran, and gave no value of this that we count. Its report says: Elemental S couldn't be calculated in AM05, so there is no formation energy."}, {"methods": ["PBE+U in our DFT code"], "why": "It ran, and gave no value of this that we count."}]}